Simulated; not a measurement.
{"formula": "Rb2KNpSe4", "space_group": "P2/m", "property": "Mössbauer parameters", "of": {"nucleus": "237Np"}, "method": {"name": "r²SCAN+rVV10", "program": "dft", "known_error": "In our tests its isomer shifts missed 6 measured ones by 6 mm/s on average, of a range of 92."}, "notes": ["The parameters are for atoms at rest. They are calculated with harder PAW data than usual. Velocities are for the γ ray of 59.54 keV. The coupling is eQVzz, for the ground level's tabulated quadrupole moment Q of +3886 mb (Stone, IAEA, INDC(NDS)-0833, 2021).", "The isomer shift is against NpAl₂, from the density at the nucleus by a straight line that is fitted to the measured shifts of 6 sites. So few sites, of which only one is in a metal, make the known error itself unsure. The one of Np(VI) was missed by 16 mm/s when it was left out of the fit. We haven't compared this nucleus's calculated couplings with measured ones.", "Spin–orbit coupling is left out, which can move the gradients at and beside Np. In our tests it moved some heavy elements' by next to nothing, and Bi's in Bi₂Se₃ by over half.", "The gradients are those of the magnetic state, whose order, uneven filling of the orbitals or slight distortion can give a site a gradient or an asymmetry that the structure's symmetry forbids.", "The remaining notes are on the crystal's structure and ground state.", "A partly filled 5f shell has several states in r²SCAN, and a calculation can end in one that is up to 0.1 eV per atom above the lowest, with another gap and another ranking of the magnetic orders.", "The ground state's moments on neptunium are the spins alone, without the orbital moments that spin–orbit coupling brings. The real moments on neptunium, and their order, may be quite different, or they may vanish.", "r²SCAN puts the filled 5f levels of neptunium too high and the empty ones too low, so the real gap may be much wider than r²SCAN's.", "r²SCAN+rVV10 can choose the wrong magnetic order, or give one to a crystal that really has none."], "structure": {"cell": {"a": 7.856, "b": 4.345, "c": 8.172, "beta": 107.94}, "sites": [["Rb", "1a", 0, 0, 0], ["Rb", "1e", 0.5, 0.5, 0], ["K", "1f", 0, 0.5, 0.5], ["Np", "1g", 0.5, 0, 0.5], ["Se", "2m", 0.289, 0, 0.699], ["Se", "2n", 0.2976, 0.5, 0.3025]], "relaxed_in": "r²SCAN+rVV10", "starting_structure": "a calculated one from the Alexandria database"}, "values": {"sites": {"Np": {"isomer_shift_mm_per_s": -10, "quadrupole_coupling_mm_per_s": null}}}, "ground_state": {"method": "r²SCAN+rVV10", "program": "dft", "energy_above_hull_meV_per_atom": 78, "magnetic_order": "antiferromagnetic"}, "notes_on_the_results": {"notes": ["At Np the calculation gives a quadrupole coupling eQVzz of +26.52 mm/s, from Vzz = +13.6 at 71° to its shortest bond (to Se) and η = 0.13, with Vzz in 10²¹ V/m².", "No quadrupole coupling is given as a value, since the f shell may be partly filled, and this calculation can't be relied on for which of its orbitals are filled.", "No hyperfine field is given, since at Np it usually comes mostly from the 5f electrons' orbital moment, which needs spin–orbit coupling."]}, "run_times": {"this_property": ["r²SCAN+rVV10 single point with electric field gradients (16 atoms, 80 k-points, spin-polarised, 800 eV cutoff): 5.9 min on 16 vCPUs (Intel Xeon)."]}}